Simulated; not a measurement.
{"formula": "AgGaSe2", "space_group": "I-42d", "property": "the electronic permittivity and Born charges in a chosen functional, on the same structure", "method": {"name": "the electrons' response, starting from the crystal as relaxed in r²SCAN", "program": "our DFT code", "settings": {"functional": "pbesol"}, "as_run": ["Our DFT code calculated the response to a field by perturbation theory in PBEsol, on the structure from r²SCAN."], "in_general": "Perturbation theory in the chosen functional, with no U, gives the electrons' response to a uniform field, with local fields and exchange and correlation. The structure and magnetic order stay the ground state's, so a difference between functionals is the electrons' alone. Against about 20 crystals' measurements, the mean permittivity in PBEsol was typically 10% high, in r²SCAN 4% high and in HSE06 2% off, more at narrow gaps. Our DFT code, or in a repeat VASP, gives the permittivity and the Born charges, and our own scripts impose the crystal's symmetry and the charges' sum rule, and take square roots for the indices."}, "notes": ["Our DFT code calculated the response to a field by perturbation theory in PBEsol, on the structure from r²SCAN."], "structure": {"cell": {"a": 6.016, "c": 10.995}, "sites": [["Ag", "4a", 0, 0, 0], ["Ga", "4b", 0, 0, 0.5], ["Se", "8d", 0.2823, 0.25, 0.125]], "relaxed_in": "r²SCAN", "starting_structure": "a measured one from the Crystallography Open Database"}, "values": {"electronic_permittivity_in_PBEsol": null, "refractive_index_in_PBEsol": null, "birefringence_in_PBEsol": null}, "notes_on_the_results": {"notes": ["This tool's values are printed only as calculated, and are too unsure to count as results. The response to a field didn't converge with the k-points. Our DFT code puts the error of ε∞ at 9.7. In PBEsol the least direct gap is under 0.3 eV, which is the limit that we set for relying on the response to a field.", "Electronic permittivity ε∞, with the ions held: 9.81 in the plane of a and b and 10.23 along c, with a mean of 9.95. Well below the gap and above the vibrations, the mean gives a refractive index of 3.154, and the birefringence is 0.067, with the higher index for a field along c.", "Born charges in e, as means over directions: Ag +1.27, Ga +2.70, Se −1.99 (principal values −2.88, −1.75 and −1.33)."]}, "run_times": {"this_calculation": ["Our DFT code, PBEsol single point (8 atoms, 5×5×5 k-mesh): 13 s on 4 vCPUs (Intel Xeon).", "Our DFT code, PBEsol DFPT permittivity and Born charges with their ground state (8 atoms, 5×5×5 k-mesh, 10×10×10 k-mesh for the field's response in a reduced basis): 4.4 min on 4 vCPUs (Intel Xeon).", "Our DFT code, PBEsol DFPT permittivity and Born charges with their ground state (8 atoms, 432 k-points, 1,008-point k-mesh for the field's response in a reduced basis): 4.7 min on 16 vCPUs (Intel Xeon).", "Together these used 94 vCPU-minutes."]}}